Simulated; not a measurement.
{"step": "CH3C(CH3)C(CH3)CH3* → CH3C(CH2)C(CH3)CH3* + H*", "face": "Ru(10-11)", "about": "Part of a network of reactions for the thermal atomic layer deposition of Ru on itself. The slab was cut from the crystal at rev-vdW-DF2's lattice (a = 2.711, c = 4.276 Å), and is 6.5 Å thick, with its lowest 50% of atoms held. In rev-vdW-DF2 its surface energy is 10% above that of the lowest face that was tried, (0001). In rev-vdW-DF2's tests of this slab with Cl, CO and an adatom, a finer k-mesh than the energies' moved an energy of adsorption by up to 0.02 eV (1.0%), a wider cell (where the site was the same) by 0.008 eV (0.4%), and more held layers by 0.09 eV (4.8%), where the percentages are of those energies' mean size.", "method": "Plane-wave PAW DFT in our DFT code. rev-vdW-DF2 made the structures and vibrations, from starts that learned potentials proposed, and r²SCAN+rVV10, optB88-vdW and RPBE are single points on those structures. optB88-vdW is close kin to rev-vdW-DF2, so their agreement shows little, and RPBE has no dispersion, so it binds large fragments too weakly. A star marks what is adsorbed. Each fragment is alone in its cell on a clean face, where a film that grows is crowded and rough. Energies are electronic, with no zero-point energy unless they say so. The slab is Ru56, with its lowest 28 atoms held, in a cell of 0.93 nm² by 25 Å, with a dipole correction. Its k-mesh is 2×2 shifted for structures and 3×3 for energies, which are extrapolated from a Gaussian smearing of 0.2 eV. Each energy had a search for lower electronic states. rev-vdW-DF2's also tested for a magnet, and the other methods have spin only where it found one. Wavenumbers are with the slab held still, so by the reduced mass the stretch of a bond to one of its atoms is too low, by up to about half where that atom is much the lighter. Reactants and products are each at their lowest found, and apart, from runs that aren't among those timed here. Free molecules and solids were relaxed in rev-vdW-DF2 too, in cells and meshes of their own, and each method has one cutoff for them and the slab. Atoms count as bonded within 1.22 times the sum of their covalent radii plus 0.1 Å, and hollows of different stacking aren't told apart.", "search": "The learned potential PET-MAD began 18 scans and 40 guesses with the bonds half made, and refined the lowest, which it also tried at 24 other places. Another learned potential climbed from 32 copies of the lowest tops. DFT tried 4 of the lowest paths, and a lower one may exist. Moves between sites and conformers are taken to be faster than the step. One calculator jumped between all these structures, which is the likely cause of any warning on its trajectory's energy.", "known_errors": ["Against 15 barriers of small molecules on Ru, Rh, Ir and NiAl, derived from measurements (three are those of functionals that match molecular beams, one of them RPBE), the mean absolute error was 0.41 eV (46% of the mean size) in rev-vdW-DF2, 0.50 (55%) in r²SCAN+rVV10, 0.35 (39%) in optB88-vdW and 0.16 (18%) in RPBE. On average rev-vdW-DF2 put the 7 from the gas 0.56 eV (77%) too low, the 5 splittings on the surface 0.29 eV (31%) too low and the 3 recombinations 0.28 eV (22%) too high. In rev-vdW-DF2, 29 differences between them of over 0.2 eV (0.87 on average) were 58% off, and 86% had the right sign. So rev-vdW-DF2 missed our pass mark (0.2 eV and 25%, with differences under 50% off and 85% right in sign). RPBE met it. Trends between faces are barely tested. No measured case had a halogen, a precursor or a large ligand, or was on Mo or a silicide.", "A random 162 steps were searched again on PET-MAD alone, about three times as hard and from another seed. In rev-vdW-DF2 its top was over 0.1 eV lower (about 14% of a typical barrier) in 24, and that much higher in 11. Only 10 of the lower ones were converged saddles that lead to the products, and those were at most 0.5 eV lower.", "As a test of the program alone, VASP made r²SCAN+rVV10 single points on the same structures for 1099 steps of smaller fragments without spin. Its barriers differed from our DFT code's by a mean 0.004 eV (0.6% of their mean size), and by at most 0.03."], "outcome": "The top is a saddle that was converged on DFT's forces, with a negative curvature along its mode. DFT relaxations from its two sides gave the structures before and after it. Those could stop at 0.05 eV/Å, so either may be a shelf and no true minimum.", "top_above_the_reactants_eV": {"rev-vdW-DF2": 0.23, "r²SCAN+rVV10": 0.2, "optB88-vdW": 0.35, "RPBE": 0.48, "range": "0.28 eV, 89% of their mean size (0.15 eV without RPBE)"}, "top_above_the_free_molecule_eV": {"rev-vdW-DF2": -1.25, "r²SCAN+rVV10": -1.63, "optB88-vdW": -1.11, "RPBE": 0.74, "range": "2.37 eV, 200% of their mean size (0.52 eV without RPBE)", "signs": "differ, but only by RPBE's"}, "reaction_energy_eV": {"rev-vdW-DF2": -0.6, "r²SCAN+rVV10": -0.69, "optB88-vdW": -0.46, "RPBE": -0.5, "range": "0.23 eV, 41% of their mean size (0.23 eV without RPBE)", "signs": "agree"}, "rates": {"about": "By transition-state theory, at kT/h over the highest in free energy of the top and the two sides, with no tunnelling, diffusion or count of equivalent paths. Where two fragments meet, a constant is per site, and is to be multiplied by both coverages. The adsorbate's atoms vibrate harmonically on a rigid slab, with imaginary modes and those under 50 cm⁻¹ raised to that, which understates the entropy of what is loosely bound.", "°C": [200, 300, 400], "forward": {"rev-vdW-DF2_zero_point_change_to_the_top_eV": -0.12, "rev-vdW-DF2_prefactor_over_the_top_at_300_°C_per_s": "1.1e+12", "log10_rate_constant_per_s": {"rev-vdW-DF2": [10.9, 11.1, 11.2], "r²SCAN+rVV10": [11.2, 11.4, 11.5], "optB88-vdW": [9.5, 10.0, 10.3], "RPBE": [8.2, 8.9, 9.4], "range": [3.0, 2.5, 2.1], "range_without_RPBE": [1.7, 1.4, 1.2]}}, "backward": {"rev-vdW-DF2_zero_point_change_to_the_top_eV": 0.03, "rev-vdW-DF2_prefactor_over_the_top_at_300_°C_per_s": "1.9e+12", "log10_rate_constant_per_s": {"rev-vdW-DF2": [3.1, 4.7, 5.9], "r²SCAN+rVV10": [2.5, 4.2, 5.4], "optB88-vdW": [3.2, 4.8, 5.9], "RPBE": [1.5, 3.4, 4.7], "range": [1.7, 1.4, 1.2], "range_without_RPBE": [0.7, 0.6, 0.5]}}, "from_the_gas": {"about": "Of an ideal gas that is trapped at every collision, and then either leaves or takes this step, on 15 sites a nm².", "collisions_per_site_and_s_at_10_Pa": [8800.0, 8000.0, 7400.0], "log10_chance_per_collision": {"rev-vdW-DF2": [0.0, 0.0, 0.0], "r²SCAN+rVV10": [0.0, 0.0, 0.0], "optB88-vdW": [0.0, 0.0, 0.0], "RPBE": [-13.1, -12.0, -11.1], "range": [13.1, 12.0, 11.1], "range_without_RPBE": [0.0, 0.0, 0.0]}}}, "in_rev-vdW-DF2": {"apart": {"CH3C(CH3)C(CH3)CH3*": "C to 1 Ru (×2)", "CH3C(CH2)C(CH3)CH3*": "C to 3 Ru; C to 1 Ru (×2)", "H*": "H to 3 Ru"}, "along_the_path": {"before": {"eV_against_the_top_on_the_structures_mesh": -0.01, "parting_C6–H8_Å": 1.25, "bonded": "C to 1 Ru (×3); H to 1 Ru"}, "top": {"eV_against_the_top_on_the_structures_mesh": 0.0, "parting_C6–H8_Å": 1.4, "bonded": "C to 1 Ru (×3); H to 1 Ru (×2)"}, "after": {"eV_against_the_top_on_the_structures_mesh": -0.44, "parting_C6–H8_Å": 2.68, "bonded": "C to 1 Ru (×3); H to 2 Ru"}}, "at_the_top": {"bonds_to_the_slab_Å": {"C5–Ru(s)": [2.21], "C6–Ru(s)": [2.28], "H8–Ru(s)": [1.75], "C10–Ru(s)": [2.22], "H12–Ru(s)": [2.01]}, "own_bonds_Å": {"C1–C5": 1.51, "C5–C6": 1.46, "C6–H8": 1.4, "C5–C10": 1.5, "C10–C11": 1.52, "C10–C15": 1.53}, "bader_charge_e": -0.28, "bader_charges_e": {"C1": -0.0, "C5": -0.09, "C6": -0.1, "C10": -0.09, "C11": -0.01, "C15": -0.0}, "work_function_eV": {"clean": 5.2, "with_it": 3.98}, "d_band_centre_of_the_bonded_atoms_when_clean_eV": -1.38, "largest_move_of_a_slab_atom_Å": 0.17, "wavenumbers_cm-1": "554i 78 84 101 174 202 221 272 317 337 343 378 395 413 428 453 485 637 697 847 905 910 941 958 983 1032 1049 1087 1116 1135 1246 1272 1318 1331 1341 1366 1373 1414 1425 1430 1449 1486 1650 2561 2624 2846 2852 2892 2925 2974 2987 2996 2998 3068", "structure_Å": "C1 0.00 0.00 2.49; H2 -0.45 0.12 3.50; H3 -0.89 -0.23 1.83; H4 0.64 -0.89 2.51; C5 0.76 1.24 2.09; C6 2.19 1.24 2.41; H7 2.55 0.33 2.91; H8 3.10 1.16 1.35; H9 2.64 2.14 2.82; C10 -0.01 2.52 1.98; C11 0.75 3.74 2.48; H12 1.77 3.93 2.02; H13 0.16 4.66 2.39; H14 1.02 3.61 3.55; C15 -1.38 2.51 2.67; H16 -1.90 3.46 2.50; H17 -1.26 2.39 3.77; H18 -2.04 1.70 2.32; Ru(s) 1.83 1.12 0.16; Ru(s) -0.40 2.55 -0.21; Ru(s) 1.82 3.94 0.01"}}, "notes": ["In RPBE the reactant lies above the free molecule at this structure, so that method's rates here mean little.", "No barrier was sought between the gas and its adsorbed state."], "run_times": ["a search for a fragment's poses with the learned potential PET-MAD (74 atoms): 529 s on 16 vCPUs (Intel Xeon).", "a search for a step's saddles with the learned potential PET-MAD (74 atoms): 391 s on 16 vCPUs (Intel Xeon).", "rev-vdW-DF2 search for a saddle and its ends in our DFT code, with the learned potential PET-MAD choosing the steps, 2 runs (74 atoms): 693 to 1,220 s each on 16 vCPUs (Intel Xeon).", "rev-vdW-DF2 relaxation of a slab in our DFT code (56 atoms): 27 s on 16 vCPUs (AMD EPYC).", "rev-vdW-DF2 single point on a slab in our DFT code, with a search for lower electronic states, 3 runs (56 to 74 atoms): 19 to 386 s each on 16 vCPUs (AMD EPYC).", "r²SCAN+rVV10 single point on a slab in our DFT code, with a search for lower electronic states, 2 runs (56 to 74 atoms): 107 to 273 s each on 16 vCPUs (AMD EPYC, Intel Xeon).", "optB88-vdW single point on a slab in our DFT code, with a search for lower electronic states, 2 runs (56 to 74 atoms): 64 to 68 s each on 16 vCPUs (Intel Xeon).", "RPBE single point on a slab in our DFT code, with a search for lower electronic states, 2 runs (56 to 74 atoms): 29 to 34 s each on 16 vCPUs (AMD EPYC).", "searches for saddles and their ends with a learned potential, and not DFT (74 atoms): 17 s on one shared H100.", "rev-vdW-DF2 force constants of an adsorbate by finite differences in our DFT code, 3 runs (74 atoms): 438 to 1,083 s each on 16 vCPUs (AMD EPYC, Intel Xeon)."]}